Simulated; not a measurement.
{"formula": "Ca2Pt2AsP", "space_group": "Pmc2_1", "property": "Bader charges", "method": {"name": "r²SCAN, with Bader's analysis of the density", "program": "our DFT code", "known_error": "In our tests on over 100 crystals, our DFT code's and VASP's mean charges of an element differed by 0.01 e in the median, and by about 0.3 e at most, in perchlorates, where our DFT code's match a calculation with all the electrons."}, "notes": ["A Bader charge is not an oxidation state: in a salt it's usually smaller, and in an alloy it also counts how the atoms share the space.", "Our own script averages the atoms' charges, and gives any maximum of the density on a bond between two like atoms of a non-metal or metalloid to those atoms.", "Electrons between the atoms, as in an electride, count as an atom's unless the density has a maximum there.", "The values leave out spin–orbit coupling."], "caution": "The crystal's structure or ground state is in some doubt; see the notes after the results.", "structure": {"cell": {"a": 4.374, "b": 8.434, "c": 6.683}, "sites": [["Ca", "2a", 0, 0.0909, 0], ["Ca", "2a", 0, 0.376, 0.4383], ["Pt", "2b", 0.5, 0.1651, 0.6941], ["Pt", "2b", 0.5, 0.3391, 0.0599], ["As", "2b", 0.5, 0.1189, 0.3199], ["P", "2b", 0.5, 0.4309, 0.7398]], "relaxed_in": "r²SCAN", "starting_structure": "a calculated one, made by putting other elements into a structure from the Materials Project or the Crystallography Open Database and relaxing it with the learned potential PET-OMat"}, "values": {"mean_charges_e": {"Ca": 1.45, "Pt": -0.83, "As": -0.79, "P": -0.46}, "mean_basin_volumes_Å3": {"Ca": 13.5, "Pt": 25.7, "As": 24.4, "P": 20.6}}, "ground_state": {"method": "r²SCAN", "program": "our DFT code", "energy_above_hull_meV_per_atom": 0, "magnetic_order": "none"}, "notes_on_the_results": {"notes": ["The remaining notes are on the crystal's structure and ground state.", "The ground state's bands, in r²SCAN, touch or overlap only slightly, and that functional can close a real gap."]}, "run_times": {"this_property": ["Our DFT code, r²SCAN single point with Bader charges (12 atoms, 400 k-points): 22 s on 16 vCPUs (AMD EPYC)."]}}